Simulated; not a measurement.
{"formula": "Ba2AuBi", "space_group": "Fm-3m", "property": "refractive index and optical absorption", "method": {"name": "r²SCAN with spin–orbit coupling, by independent particles, with the shift that would give HSE06's gap without the coupling, and without excitons, local fields or phonons", "program": "dft", "known_error": "In our tests it missed 15 measured gaps of compounds of Tl, Pb or Bi by 0.4 eV on average, mostly too low, and eight refractive indices were 4% too high."}, "notes": ["Each transition is smeared by 0.1 eV, which limits how well an onset is placed.", "The remaining notes are on the crystal's structure and ground state.", "Without spin–orbit coupling, the gap in r²SCAN+rVV10 of a compound of Pb, Bi or Po can be far wider than the real one, as it is in PbTe and Bi₂Te₃.", "With spin–orbit coupling a gap in r²SCAN+rVV10 is usually too narrow, so it needn't be nearer the real one than the gap without."], "caution": "Some of these results are doubtful; see the notes after them.", "structure": {"cell": {"a": 8.279}, "sites": [["Ba", "8c", 0.25, 0.25, 0.25], ["Au", "4a", 0, 0, 0], ["Bi", "4b", 0.5, 0.5, 0.5]], "relaxed_in": "r²SCAN+rVV10", "starting_structure": "a calculated one from the Materials Project"}, "values": {"refractive_index_at_long_wavelengths": 4.45, "electronic_permittivity": 19.8, "refractive_index_at_589_nm": 3.38, "abbe_number": null, "onset_of_direct_absorption_at_1_per_μm_eV": 0.85, "onset_above_band_gap_eV": 0.29, "onset_of_direct_absorption_at_10_per_μm_eV": 1.0, "direct_absorption_at_589_nm_per_μm": 54, "efficiency_of_an_ideal_solar_cell_0.5_μm_thick_by_direct_absorption_percent": 13.8}, "ground_state": {"method": "r²SCAN+rVV10", "program": "dft", "energy_above_hull_meV_per_atom": 24, "magnetic_order": "none"}, "notes_on_the_results": {"notes": ["Every transition is moved up by 0.07 eV, which without the coupling would make the least direct gap 1.15 eV, as in HSE06. The coupling narrows r²SCAN's least direct gap by 0.30 eV, to 0.78 eV, which the shift makes 0.85 eV. It narrows r²SCAN's band gap by 0.19 eV, and the same change turns the 0.75 eV in HSE06 into 0.56 eV.", "Up to 8 eV, the mean ε₂, smoothed, has peaks of 30 at 1.2 eV and 7.5 at 4.8 eV.", "Light of 589 nm lies above the direct gap, so the index there is the real part of a complex one, which we haven't tested and which can change fast with the wavelength. The index doesn't rise from 656 nm to 486, where it is 3.41 and 2.65, so it has no Abbe number.", "Sunlight (AM1.5G) offers 64.6 mA/cm² above the band gap of 0.56 eV, of which a film 500 nm thick on a mirror, with no reflection at its front, absorbs 52.2 by direct transitions. With only the radiative loss of a perfect absorber with that gap, a film's efficiency would be 13.8%.", "Without the coupling, by the same functional and shift, absorption would reach 1 per μm at 1.15 eV, which is 0.40 eV above its band gap of 0.75 eV; at 589 nm the absorption would be 34 per μm and the index 3.73; a film's efficiency would be 17.8%."]}, "run_times": {"this_property": ["r²SCAN single point, 2 runs (4 atoms): 2 s (4×4×4 k-mesh) and 5 s (7×7×7 k-mesh) on 4 vCPUs (Intel Xeon 6975P-C).", "r²SCAN single point with band energies, 3 runs (4 atoms, 6×6×6 k-mesh): from 4 s (bands at 49 k-points) to 4 s (bands at 7 k-points) on 4 vCPUs, summing to 12 s.", "HSE06 single point with band energies (4 atoms, 5×5×5 k-mesh, bands at 5 k-points): 11 s on 16 vCPUs (AMD EPYC).", "r²SCAN+SOC single point with band energies (4 atoms, 5×5×5 k-mesh, with a search for the band edges over many further k-points): 20 s on 4 vCPUs (Intel Xeon Platinum 8488C).", "r²SCAN+SOC ground state and band symmetries (4 atoms, 6×6×6 k-mesh): 24 s on 16 vCPUs (Intel Xeon).", "r²SCAN+SOC single point with independent-particle optics (4 atoms, 6×6×6 k-mesh, 30×30×30 k-mesh for the optics, 70 empty bands): 11 min on 16 vCPUs (AMD EPYC).", "r²SCAN single point with independent-particle optics (4 atoms, 6×6×6 k-mesh, 30×30×30 k-mesh for the optics, 35 empty bands): 55 s on 16 vCPUs (AMD EPYC).", "r²SCAN single point with independent-particle optics (4 atoms, 6×6×6 k-mesh, 35 empty bands): 91 s on 4 vCPUs (AMD EPYC).", "Together these used 3.5 vCPU-hours."]}}